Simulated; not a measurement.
{"property": "binding of a point defect to a dislocation", "host": "C", "host_structure": "diamond-cubic", "dislocation": "Frank partial of interstitial type", "burgers_vector": "1/3⟨111⟩, 2.06 Å long", "line": "⟨110⟩", "fault_plane": "{111}", "form": "5/7 ring, with every atom fourfold (rings as seen along the line)", "defect": "C vacancy", "series": ["Substitutes for C, and its vacancy, at the Frank partial of interstitial type in diamond, by defect", "C vacancy at the dislocations of diamond, by dislocation", "A vacancy at the Frank partial of interstitial type in diamond-cubic elements, by host"], "definition": "The defect's energy in the perfect crystal less that at its best place found at the core, each over the same cell without it, so that a positive value means attraction. The defect is defined by the atoms added and removed, and may take any shape. The main value has the Fermi level at the middle of each method's own gap, and on each side the charge that HSE06 makes stable there, among those found. The cores' own bands keep their filling.", "cell": "A periodic cell of 624 atoms, 10.1 Å long along the line, has two straight dislocations of opposite sign, joined by a ribbon of extrinsic stacking fault. Each lies 13 Å from the nearest other, and the cell was strained to cancel its mean stress, except along the line. One dislocation takes the defect.", "method": "Plane-wave PAW DFT in our DFT code, at 0 K, with no vibrations or spin–orbit coupling. Every run has a cutoff of 330 eV (the middle of its fade, and below the program's default for many elements) and Gaussian smearing of 0.01 eV. r²SCAN relaxed the structures, at its own lattice. The values in HSE06 and a dielectric-dependent r²SCAN hybrid (17.3% exact exchange, which is 1/ε∞ in r²SCAN) are single points on those. Each supercell's energy follows our DFT code's search for lower electronic states, magnetic ones included. The reference is a perfect supercell of 576 atoms with the same length along the line. Forces are under 0.02 eV/Å, at the k-point (¼, ¼, ¼). Charged cells have Kumagai and Oba's correction, with r²SCAN's static permittivity (a mean of 5.8), and the two cells are aligned by the potential at the atoms farthest from the cores. A charge counts only where our own test finds its carriers bound to the defect, and not spread through the cell or along a core. A carrier that only a hybrid's own relaxation would trap is missed.", "search": "At the core the learned potential PET-MAD made 65 relaxations, from unlike sites and from random leaps. At each charge of the main search another learned potential relaxed 45 starts. DFT relaxed 12 structures: the lowest of those and some sites picked for their strain or bonding, and at other charges its own lowest. The perfect crystal was searched likewise, with 6 in DFT.", "known_errors": "This kind of calculation missed its small check against measurements. In Si, r²SCAN binds neutral O 44% and neutral B 90% more strongly than measured, and neutral Au 53% more weakly, though measurements average over sites. A weaker check of sites, mostly against images of nitride alloys, passed with 9 of 10: in eight cases in GaN, AlN and diamond (four from one experiment) r²SCAN puts the solute on the observed side of the core, as its size alone would, and in GaN it picks the dislocation that gathers more Al, but not the one that gathers more Mg. Binding energies in other hosts, and the charge levels, are unchecked. In 15 repeats, a cell with 1.8 times the atoms changed r²SCAN's binding by 0.025 eV (3%) on average, and by up to 0.08 eV (20%) for a charged dopant in GaAs. In 5, a longer line changed it by 0.016 eV (1%) on average. In 29 random cases, two searches from different seeds, one twice as wide and neither with exchanges of atoms, gave main values within 0.05 eV in 25. For a vacancy and an interstitial in SiC they differed by 0.6 and 0.7 eV (19 and 66%). In 6 cases the energy at some charge differed by over 0.1 eV, so the other charges and the levels are less sure. On 67 bindings in 14 semiconductors, r²SCAN in VASP differed by 0.024 eV (2%) on average, and at most by 0.18 eV (43%), for Cu in InP. That leaves out five in which VASP ended in another spin state, and those in which it gave no value. In 58 tests of r²SCAN, PBEsol and RPBE on small cells, these settings gave forces within 0.5% of those at 600 eV with the default cores.", "charge": {"at_the_core": 0, "in_the_perfect_crystal": -1}, "binding_energy_eV": {"r²SCAN": 6.22, "HSE06": 6.67, "dielectric-dependent r²SCAN hybrid": 6.32}, "agreement": "All find attraction. They span 0.45 eV, or 7% of their mean size.", "by_charge": {"+2": {"r²SCAN at the core": "not calculated", "r²SCAN in the perfect crystal": "4 C at 1.69 Å from the defect's middle, 0.0 μB, and metastable, as freeing carriers to a band gains 0.10 eV"}, "+1": {"r²SCAN at the core": "not calculated", "r²SCAN in the perfect crystal": "4 C at 1.67–1.68 Å from the defect's middle, 1.0 μB"}, "0": {"r²SCAN at the core": "4 C at 1.51–1.82 Å from the defect's middle, 0.0 μB", "r²SCAN in the perfect crystal": "4 C at 1.66 Å from the defect's middle, 0.0 μB", "binding_eV": {"r²SCAN": 6.6, "HSE06": 7.05}}, "−1": {"r²SCAN at the core": "2 C at 1.46–1.64 Å from the defect's middle, 1.0 μB", "r²SCAN in the perfect crystal": "4 C at 1.64 Å from the defect's middle, 3.0 μB", "binding_eV": {"r²SCAN": 5.43, "HSE06": 5.7}}, "−2": {"r²SCAN at the core": "2 C at 1.36–1.53 Å from the defect's middle, 0.0 μB, but not stable while the clean core is neutral, so the core itself may hold these carriers", "r²SCAN in the perfect crystal": "4 C at 1.63–1.64 Å from the defect's middle, 2.0 μB"}, "−3": {"r²SCAN at the core": "not calculated", "r²SCAN in the perfect crystal": "4 C at 1.63–1.66 Å from the defect's middle, 1.0 μB, and metastable, as freeing carriers to a band gains 0.56 eV"}}, "charge_levels": {"about": "Transitions between the charges that count, in eV above the perfect crystal's valence edge, so with no shallow, hydrogen-like ones. HSE06 has only the charges that r²SCAN makes stable in or near its gap, at the core or in the crystal. The core's are given only within the window in which the clean core stays neutral, as judged by the clean array's bands and by opening a bond to trap two carriers. Here it's narrowed by a deeper trap, which separate runs found by relaxing a guest's charged form without the guest.", "r²SCAN": {"crystal's_gap": 4.38, "in_the_perfect_crystal": {"+1/0": 0.39, "0/−1": 1.81, "−1/−2": 4.19}, "window": [0.14, 3.3], "at_the_core": {"0/−1": 2.98}, "binding_eV_with_the_Fermi_level_at_the_window's_ends": [6.36, 5.43]}, "HSE06": {"crystal's_gap": 5.29, "in_the_perfect_crystal": {"+2/+1": 0.24, "+1/0": 0.75, "0/−1": 2.27, "−1/−2": 4.81}, "window": [0.15, 3.95], "at_the_core": {"0/−1": 3.62}, "binding_eV_with_the_Fermi_level_at_the_window's_ends": [6.35, 5.7]}}, "by_place": {"about": "r²SCAN's binding at each unlike place that it relaxed, with the charge 0 there and in the perfect crystal.", "columns": ["x from the core's middle (Å)", "y", "the clean site's volume (% over the crystal's)", "nearest atoms", "binding (eV)"], "rows": [[-0.9, -0.8, 9.3, "4 C at 1.51–1.82 Å from the defect's middle", 6.6], [-0.9, -0.7, 9.3, "3 C at 1.01–1.49 Å from the defect's middle", 5.98], [-0.9, -0.8, 9.3, "2 C at 1.40–1.54 Å from the defect's middle", 4.78], [0.5, -0.3, 2.0, "2 C at 1.37–1.47 Å from the defect's middle", 3.88], [-1.6, -0.2, 11.5, "2 C at 1.36–1.52 Å from the defect's middle, with 2 μB, for 0 in the crystal", 3.65], [5.0, -7.2, 0.1, "4 C at 1.59–1.71 Å from the defect's middle", 0.22, "between the dislocations"]]}, "structures_in_r²SCAN": {"about": "Of the main states. Atoms are given in Å from the middle of the defect, with z along the line, and at the core y normal to {111}. The crystal's nearest neighbours are 1.54 Å apart.", "clean_core": {"period_ang": 2.52, "in_5.03_ang_of_line": {"rings_of_3_4_5_or_7_atoms": {"5": 4, "7": 6}, "atoms_without_their_four_usual_neighbours": {}}, "shortest_and_longest_bonds_ang": {"C–C": [1.44, 1.8]}, "least_and_greatest_bond_angle_deg": [94, 130]}, "at_the_core": {"ang_from_the_core's_middle": 1.2, "side": "away from the extra half-plane (stretched)", "clean_site's_Voronoi_volume_percent_over_the_crystal's": 9.3, "clean_site's_neighbours": {"C": 4}, "electron's_potential_energy_at_the_clean_site_over_the_far_atoms'_eV": -0.2, "nearest_atoms": "4 C at 1.51–1.82 Å from the defect's middle", "ang_off_its_site": 0.12, "host_atoms_that_moved_over_0.3_bonds": 2, "moment_added_to_the_cell_muB": 0.0, "atoms": ["C -0.27 0.73 1.29", "C 1.29 0.60 0.86", "C 0.19 -0.37 -1.69", "C 0.11 -1.78 -0.37", "C 1.74 1.30 -0.39", "C 1.42 0.39 -1.65", "C -2.01 0.10 1.02", "C -0.83 0.67 -2.02", "C -1.40 -2.08 -0.27", "C 0.78 -2.29 0.99", "C -0.55 2.39 1.06", "C 2.45 -0.63 0.90", "C 0.08 0.05 2.71", "C -2.21 0.13 -1.58", "C -2.09 -1.49 1.02"]}, "in_the_perfect_crystal": {"nearest_atoms": "4 C at 1.64 Å from the defect's middle", "moment_added_to_the_cell_muB": 3.0, "charge_correction_eV": 0.2, "atoms": ["C -0.78 0.55 -1.34", "C -0.78 0.55 1.34", "C 0.00 -1.64 0.00", "C 1.55 0.55 0.00", "C -0.01 0.00 -2.50", "C -0.01 0.00 2.50", "C -1.44 -2.05 0.00", "C -2.17 0.00 -1.26", "C -0.73 2.04 -1.26", "C 1.45 2.04 0.00", "C 0.72 -2.05 -1.25", "C 2.17 0.00 -1.25", "C -0.73 2.04 1.26", "C -2.17 0.00 1.26", "C 2.17 0.00 1.25", "C 0.72 -2.05 1.25"]}}, "run_times": ["r²SCAN relaxation of the host alone in the dipole's cell, with a search for lower electronic states, in our DFT code (624 atoms): 456 s on 8 vCPUs (AMD EPYC).", "a search of a defect's sites and shapes, with the learned potential PET-MAD, 2 runs (576 to 624 atoms): 398 to 626 s each on 16 vCPUs (AMD EPYC).", "r²SCAN relaxation of the defect in the dipole's cell, with a search for lower electronic states, in our DFT code, 12 runs (623 atoms): 16 to 78 s each on one H100.", "relaxations with a learned potential, and not DFT, 10 runs (575 to 623 atoms): 7 to 16 s each on one shared H100.", "HSE06 single point of the defect in the dipole's cell, with a search for lower electronic states, in our DFT code, 3 runs (623 atoms): 24 to 27 s each on one H100.", "HSE06 single point of the host alone in the dipole's cell, with a search for lower electronic states, in our DFT code (624 atoms): 30 s on one H200.", "r²SCAN relaxation of carriers that the clean core traps, in the dipole's cell, with a search for lower electronic states, in our DFT code, 2 runs (624 atoms): 412 to 2,054 s each on 8 vCPUs (AMD EPYC).", "dielectric-dependent r²SCAN hybrid single point of the defect in the dipole's cell, with a search for lower electronic states, in our DFT code (623 atoms): 31 s on one H100.", "dielectric-dependent r²SCAN hybrid single point of the host alone in the dipole's cell, with a search for lower electronic states, in our DFT code (624 atoms): 30 s on one H200.", "r²SCAN relaxation of the host alone in the perfect supercell, with a search for lower electronic states, in our DFT code (576 atoms): 261 s on 8 vCPUs (AMD EPYC).", "r²SCAN relaxation of the defect in the perfect supercell, with a search for lower electronic states, in our DFT code, 6 runs (575 atoms): 537 to 4,479 s each on 8 vCPUs (AMD EPYC).", "HSE06 single point of the defect in the perfect supercell, with a search for lower electronic states, in our DFT code, 4 runs (575 atoms): 24 to 37 s each on one H200.", "HSE06 single point of the host alone in the perfect supercell, with a search for lower electronic states, in our DFT code (576 atoms): 25 s on one H200.", "HSE06 single point of the defect in the perfect supercell, with a search for lower electronic states, in our DFT code, 2 runs (575 atoms): 26 to 32 s each on one H100.", "dielectric-dependent r²SCAN hybrid single point of the defect in the perfect supercell, with a search for lower electronic states, in our DFT code (575 atoms): 36 s on one H100.", "dielectric-dependent r²SCAN hybrid single point of the host alone in the perfect supercell, with a search for lower electronic states, in our DFT code (576 atoms): 42 s on one H200."]}